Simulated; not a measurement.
{"formula": "MgTe", "space_group": "P6_3/mmc", "property": "self-trapping of a carrier as a small polaron", "of": {"carrier": "hole"}, "method": {"name": "r²SCAN+rVV10 supercell at one k-point, searched from several distortions in PBEsol, with the carrier's self-interaction avoided by taking its energy from an orbital of the distorted, neutral cell and its forces from a run with a twentieth of it", "program": "VASP 6.6.1, with our DFT code for the permittivities", "known_error": "In 34 cases in oxides and halides, of which only three were free holes, it agreed with measurement on whether a carrier traps itself."}, "notes": ["A starting distortion around a single atom was calculated for Te, and for no other element.", "The values leave out spin–orbit coupling.", "The remaining notes are on the crystal's structure and ground state.", "The gap in r²SCAN+rVV10 is typically 20 to 30% too narrow, by our tests.", "With spin–orbit coupling a gap in r²SCAN+rVV10 is usually too narrow, so it needn't be nearer the real one than the gap without."], "caution": "The crystal's structure or ground state is in some doubt; see the notes after the results.", "structure": {"cell": {"a": 4.191, "c": 6.839}, "sites": [["Mg", "2a", 0, 0, 0], ["Te", "2c", "1/3", "2/3", 0.25]], "relaxed_in": "r²SCAN+rVV10", "starting_structure": "a calculated one from the Open Quantum Materials Database"}, "values": {"trapping_energy_eV": 0.0}, "ground_state": {"method": "r²SCAN+rVV10", "program": "our DFT code", "energy_above_hull_meV_per_atom": 23, "magnetic_order": "none"}, "notes_on_the_results": {"notes": ["The supercell has 48 atoms, and its images lie 10.8 Å apart. In that cell, at one mean-value k-point, away from Γ, VASP relaxed two starting distortions with PBEsol, in which none bound the hole, and then the likeliest of them with r²SCAN+rVV10. In r²SCAN+rVV10, at that k-point, the undistorted cell's highest filled orbital is 95% on Te, counting only what lies within spheres about the atoms.", "No self-trapped hole was found. From the likeliest starting structure it spread too far to count as localised in both functionals, even when the forces that it exerts on the atoms were artificially increased. So the trapping energy is given as 0. A large polaron, wider than the cell, isn't ruled out.", "The remaining notes are on the crystal's structure and ground state.", "The crystal lies 23 meV per atom above another structure of this formula, a measured one (COD 1538744) in space group P6_3mc."]}, "run_times": {"this_property": ["Our DFT code, r²SCAN single point, 2 runs (4 atoms): 4 s (144 k-points) and 6 s (486 k-points) on 4 vCPUs (AMD EPYC).", "Our DFT code, r²SCAN single point with band energies, 2 runs (4 atoms, 144 k-points): 3 s (bands at 21 k-points) and 7 s (bands at 65 k-points) on 4 vCPUs (AMD EPYC).", "Our DFT code, r²SCAN DFPT Γ-point phonons, permittivity and Born charges with their ground state (4 atoms, 196 k-points, 600-point k-mesh for the density and further k-points of its own for the field's response): 49 s on 4 vCPUs (AMD EPYC)."]}}